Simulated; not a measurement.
{"formula": "Mg3HgS4", "space_group": "Pmn2_1", "property": "Pockels effect", "method": {"name": "r²SCAN perturbation theory for χ⁽²⁾, the Raman tensors, the Born charges and the vibrations at Γ, in a clamped cell at 0 K and at low optical frequency", "program": "The DFT code, with our own scripts for combining those by Veithen, Gonze and Ghosez's formula", "known_error": "In our tests on ten bulk crystals with gaps over 1.5 eV in r²SCAN, a main entry was typically 16% from the measured one and 0.6 to 1.3 times it, but three or four times off against films of AlN and GaN, and other entries were rougher."}, "notes": ["r is in Voigt's notation, with x, y and z along a, b and c. Symmetry gives the entries that aren't listed, and all change sign in the inverted crystal.", "Each largest value is over all polarisations of the light and directions of the field. The field's sense, which isn't given, is the one that makes r positive, and its parts' signs follow that.", "A field E changes the refractive index n by −n³rE/2.", "The tests that give the known error had no compound of Hg.", "The values leave out spin–orbit coupling.", "The remaining notes are on the crystal's structure and ground state.", "The gap in r²SCAN is typically 20 to 30% too narrow, by our tests."], "structure": {"cell": {"a": 8.114, "b": 7.025, "c": 6.585}, "sites": [["Mg", "2a", 0, 0.1684, 0], ["Mg", "4b", 0.2501, 0.6662, 0.0005], ["Hg", "2a", 0, 0.8333, 0.4975], ["S", "2a", 0, 0.1791, 0.6277], ["S", "2a", 0, 0.8351, 0.1064], ["S", "4b", 0.2413, 0.3389, 0.1282]], "relaxed_in": "r²SCAN", "starting_structure": "a calculated one from the Alexandria database"}, "values": {"largest_r_pm_per_V": 2.29, "largest_n3r_pm_per_V": 22.3, "largest_n3r_over_the_permittivity_along_the_field_pm_per_V": 2.56, "of_the_largest_r": {"light_polarised": "along c", "field": "along c", "electrons_part_pm_per_V": 1.63, "ions_part_pm_per_V": 0.66, "clamped_permittivity_along_the_field": 8.73, "vibrations_that_give_most": [{"frequency_cm-1": 70, "part_pm_per_V": 1.36, "kinetic_energy": "45% on Hg, 31% on S and 25% on Mg"}, {"frequency_cm-1": 235, "part_pm_per_V": -0.79, "kinetic_energy": "76% on S and 19% on Mg"}]}, "r_pm_per_V": {"r33": 2.29, "r13": -1.52, "r51": -1.35, "r23": -1.18, "r42": -1.09}, "electrons_parts_pm_per_V": {"r33": 1.63, "r13": -0.81, "r51": -0.8, "r23": -0.76, "r42": -0.74}, "ions_parts_pm_per_V": {"r33": 0.66, "r13": -0.71, "r51": -0.55, "r23": -0.42, "r42": -0.35}, "refractive_indices_for_light_polarised": {"along a": 2.131, "along b": 2.108, "along c": 2.137}}, "ground_state": {"method": "r²SCAN", "program": "dft", "energy_above_hull_meV_per_atom": 29, "magnetic_order": "none"}, "notes_on_the_results": {"notes": ["The electrons' response keeps r²SCAN's own gap, which is about 2.7 eV on its k-mesh, though a mesh can miss the band edges. The cell is clamped, as above its acoustic resonances, so the part that a piezoelectric strain adds is left out.", "The product n³r is largest for about the same light and field as r.", "The ratio of n³r to the clamped permittivity along the field is largest for about the same light and field as r."]}, "run_times": {"this_property": ["r²SCAN DFPT Raman tensors and χ⁽²⁾ with their ground state (16 atoms, 48 k-points, 100-point k-mesh for the density and further k-points of its own for the field's response): 2.7 min on 16 vCPUs (AMD EPYC).", "r²SCAN DFPT Γ-point phonons, permittivity and Born charges with their ground state (16 atoms, 48 k-points, further k-points of its own for the field's response): 66 s on 16 vCPUs (AMD EPYC).", "Together these used 61 vCPU-minutes."]}}